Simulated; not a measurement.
{"formula": "Am4Pd3Cu", "space_group": "Pmm2", "property": "electric field gradients and quadrupole couplings", "method": {"name": "r²SCAN", "program": "our DFT code", "known_error": "In our tests on 74 crystals, none a known magnet or with a U, 83 quadrupole couplings lay typically 10% from the measured ones, but small ones can be far off, and in four salts with nearly degenerate d orbitals Fe's Mössbauer splittings were mostly 1.6 to 3 times too large."}, "notes": ["The gradients are for atoms at rest. Vzz is the tensor's principal value of largest size. A coupling is the size of eQVzz/h, for the isotope's tabulated quadrupole moment Q (Stone, IAEA, INDC(NDS)-0833, 2021). A site's number counts its element's sites in the structure's order.", "Spin–orbit coupling is left out, which can move the gradients at and beside Am. In our tests it moved some heavy elements' by next to nothing, and Bi's in Bi₂Se₃ by over half.", "The gradients are those of the magnetic state, whose order, uneven filling of the orbitals or slight distortion can give a site a gradient or an asymmetry that the structure's symmetry forbids. Where it makes a site's atoms differ, the largest is given. An NQR line leaves out the hyperfine field of that order, which would split it.", "The remaining notes are on the crystal's structure and ground state.", "One compound that might be among its lowest competing phases, Am₁₀Pd₂₁ (structure by analogy, space group C2/m, with 62 atoms in its primitive cell), went uncalculated, so the energy above the hull may be too low.", "Nearly all the compounds of Am from which the hull is built are copies of like elements' compounds, so a missing competing phase is likelier than usual.", "A partly filled 5f shell has several states in r²SCAN, and a calculation can end in one that is up to 0.1 eV per atom above the lowest, with another gap and another ranking of the magnetic orders. In our tests, r²SCAN's volumes for metals with moments on americium ran from 4 to 15% too large. In our tests against measurement, r²SCAN bound trivalent americium too weakly, by about 0.8 eV for each Am atom, and tetravalent by 0.4. So it can make americium divalent where it really isn't.", "The ground state's moments on americium are the spins alone, without the orbital moments that spin–orbit coupling brings. In trivalent americium, the usual kind, the orbital moment cancels the spin, so americium may really have no moment.", "DFT can miss strong correlation in the 5f bands of americium, so the real states at the Fermi level may be quite different.", "r²SCAN can give a metal moments that are too large, or that the real one lacks, and can choose the wrong order."], "caution": "Some of these results are doubtful; see the notes after them.", "structure": {"cell": {"a": 4.036, "b": 4.298, "c": 10.958}, "sites": [["Am", "1a", 0, 0, 0], ["Am", "1b", 0, 0.5, 0.285], ["Am", "1c", 0.5, 0, 0.4998], ["Am", "1d", 0.5, 0.5, 0.7865], ["Pd", "1a", 0, 0, 0.724], ["Pd", "1b", 0, 0.5, 0.5616], ["Pd", "1c", 0.5, 0, 0.2115], ["Cu", "1d", 0.5, 0.5, 0.0747]], "relaxed_in": "r²SCAN", "starting_structure": "a guess, made by putting other elements into another crystal's structure, with its cell estimated from like compounds, by learned potentials and a fit to DFT's volumes"}, "values": {"sites": {"Am1": {"Vzz_1e21_V_per_m2": null}, "Am2": {"Vzz_1e21_V_per_m2": null}, "Am3": {"Vzz_1e21_V_per_m2": null}, "Am4": {"Vzz_1e21_V_per_m2": null}, "Pd1": {"Vzz_1e21_V_per_m2": 5.81, "asymmetry": 0.03, "isotope": "105Pd", "quadrupole_coupling_size_MHz": 92.7, "highest_NQR_line_MHz": 27.8}, "Pd2": {"Vzz_1e21_V_per_m2": 6.09, "asymmetry": 0.0, "isotope": "105Pd", "quadrupole_coupling_size_MHz": 97.2, "highest_NQR_line_MHz": 29.1}, "Pd3": {"Vzz_1e21_V_per_m2": 5.29, "asymmetry": 0.43, "isotope": "105Pd", "quadrupole_coupling_size_MHz": 84.3, "highest_NQR_line_MHz": 24.5}, "Cu": {"Vzz_1e21_V_per_m2": 3.67, "asymmetry": 0.51, "Vzz_axis": "along a", "isotope": "63Cu", "quadrupole_coupling_size_MHz": 19.5, "highest_NQR_line_MHz": 10.2}}}, "ground_state": {"method": "r²SCAN", "program": "our DFT code", "energy_above_hull_meV_per_atom": 10, "magnetic_order": "ferromagnetic", "kind_of_order_is_decided_in_this_method": false}, "notes_on_the_results": {"notes": ["In 10²¹ V/m², Vzz comes out as +4.74 (asymmetry 0.62) at Am1, −5.41 (asymmetry 0.48) at Am2, −7.43 (asymmetry 0.40) at Am3 and −8.81 (asymmetry 0.05) at Am4. That isn't given as a value, since the f shell may be partly filled, and this calculation can't be relied on for which of its orbitals are filled.", "By Löwdin's projections, Cu's d orbitals hold 9.72 electrons, and dxy + dx²−y² − (dxz + dyz)/2 − dz² is 0.00, with z along the axis of Vzz. These counts move charge from anions to cations, so they compare only between sites with like neighbours, and to about 0.03 electron. A positive imbalance makes Vzz more positive, but uneven p orbitals, which aren't counted, often outweigh it.", "The gradient at Pd1, Pd2 and Pd3 is what is left of large parts that cancel. In our repeats of gradients over 0.3 × 10²¹ V/m² that passed our other checks, our DFT code's and VASP's sizes differed by over a quarter at 3 of 36 sites of Pd and 12 of 55 of Pt.", "At Pd1, Pd2 and Pd3, a coarser mesh of k-points may change the gradient by up to a quarter, or by 0.04 × 10²¹ V/m² where it is small.", "The remaining notes are on the crystal's structure and ground state.", "The magnetic order is undecided, since the lowest states are too close to rank with confidence.", "Spin–orbit coupling takes the ground state's density of states at the Fermi level from 0.58 to 1.09 per eV per atom. So large a change may come from a sharp peak, and is then unreliable."]}, "run_times": {"this_property": ["Our DFT code, r²SCAN single point with electric field gradients, 2 runs (8 atoms, spin-polarised): 4.2 min (968 k-points) and 7.6 min (2,100 k-points) on 16 vCPUs (Intel Xeon).", "Our DFT code, r²SCAN single point (8 atoms, 480 k-points, spin-polarised): 3.8 min on 16 vCPUs (Intel Xeon).", "Together these used 4.2 vCPU-hours."]}}